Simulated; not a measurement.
{"formula": "LaZr2Ga2", "space_group": "I4/mmm", "property": "magnetic ground state among collinear orders", "method": {"name": "r²SCAN", "program": "dft", "known_error": "On metals with no moment on V to Ni or in an f shell in our tests, it told rightly whether a magnet has a net moment or is an antiferromagnet in 4 of 7, gave moments to 7 of 18 that have no magnetic order, and made weak magnets' moments several times too large. Its competing phases and elements may have used any of our builds. Put on one zero, their energies agreed within 0.13 meV per atom in nine of ten, but about one magnetic run in fifty ended in another state."}, "notes": ["The moments are spins alone, and a site's is that within a sphere whose radius is about 0.4 of its atom's shortest bond.", "The polarisation is averaged over about 0.1 eV.", "r²SCAN can give a metal moments that are too large, or that the real one lacks, and can choose the wrong order."], "caution": "Some of these results are doubtful; see the notes after them.", "structure": {"cell": {"a": 4.37, "c": 12.563}, "sites": [["La", "2a", 0, 0, 0], ["Zr", "4d", 0, 0.5, 0.25], ["Ga", "4e", 0, 0, 0.3987]], "relaxed_in": "r²SCAN", "starting_structure": "a calculated one from the Alexandria database"}, "values": {"magnetic_order": "ferromagnetic", "kind_of_order_is_decided_in_this_method": false, "net_moment_μB_per_formula_unit": 1.85, "magnetisation_T": 0.18, "site_moments_μB": {"La": 0.04, "Zr": 0.51}, "spin_polarisation_at_fermi_level_percent": 6, "list_of_orders": [{"order": "spins opposed in none of the Zr–Zr pairs at 3.09 Å and half at 6.28 Å", "energy_meV_per_magnetic_atom": -2.9}, {"order": "spins opposed in none of the Zr–Zr pairs at 3.09 Å and all at 6.28 Å", "energy_meV_per_magnetic_atom": -2.5}, {"order": "parallel spins", "energy_meV_per_magnetic_atom": 0}, {"order": "spins opposed in 1/4 of the Zr–Zr pairs at 3.09 Å and all at 6.28 Å", "energy_meV_per_magnetic_atom": 8.9}]}, "ground_state": {"method": "r²SCAN", "program": "dft", "energy_above_hull_meV_per_atom": 114}, "notes_on_the_results": {"notes": ["By their coarse meshes of k-points, the list's energies can be several meV off.", "The magnetic order is undecided, since the lowest states are too close to rank with confidence. One of them has opposed spins and no net moment, and the values are for another.", "This is the lowest state found from ten collinear starts. The list's distances and energies, per Zr, are from rougher runs with fewer k-points, on the structure relaxed from parallel spins. The differences below zero are too small for those runs to tell, and the lowest had no final run. The list leaves out further states, from +11.5 up."]}}